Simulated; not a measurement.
{"series": "Core levels after adsorption of the methylaluminium chlorides on bare Al(111)", "what_changes": "the number of Cl", "about": "These values are gathered from the members' own records, and the series may have further members that aren't given here. A pair of members is compared in the methods that have both. The methods disagree on it if two put it in opposite orders, each by more than any stated margin, and it's otherwise too close to tell if one is within that margin. Signs are counted likewise. A percentage is null where the mean size is within the margin. Agreement between methods doesn't show that they're right.", "quantities": [{"quantity": "Al 2p3/2 binding energy from the Fermi level, in eV", "methods_and_checks": ["Plane-wave PAW DFT in VASP 6.6.1, as the difference of total energies with and without a core hole, corrected on a surface for the hole's periodic images. Each functional takes the same structure, which r²SCAN+rVV10 in our DFT code relaxed, mostly from a learned potential's proposal. Each element's binding energies are tied to one measured line, so the functionals' agreement on their size shows little, and it's their changes between members that test them. The runs have a frozen core, and on our test molecules r²SCAN's 2p shifts of Al, Si, P and S were on average 6 to 7% larger than all-electron PySCF's, by up to 0.6 eV, and some metals' were off by as large a share or more. A small shift whose initial- and final-state parts nearly cancel can be off by a larger one. A member with unlike atoms of an element gives the sort that its note names. Unless the quantity names an element, that atom can be of another element from one member to the next, as the one that binds comes first. Outside metals each face has its own zero, its vacuum level, so a change of binding energy between faces includes that of their potentials, and spectra wouldn't show it as it stands. Members can differ in their site and coverage, and their own records have the known errors."], "members": [{"member": "AlMe2Cl", "note": "2p3/2 of Al in AlMe2Cl, bonded to 2 C and Cl; its sort is unchecked against measurements", "r²SCAN": 72.94, "RPBE": 72.94, "PBEsol": 72.92}, {"member": "AlCl3", "note": "2p3/2 of Al in AlCl3, bonded to 3 Cl, and to Al of the surface; its sort is unchecked against measurements", "r²SCAN": 74.03, "RPBE": 73.95, "PBEsol": 73.92}], "agreement": {"margin": 0.1, "all methods": {"on_each_member's_sign": {"agree": 2, "disagree": 0}, "on_each_pair's_order": {"agree": 1, "disagree": 0}}, "RPBE against r²SCAN": {"on_each_member's_sign": {"agree": 2, "disagree": 0}, "on_each_pair's_order": {"agree": 1, "disagree": 0}, "mean_difference": -0.04, "mean_absolute_difference_as_percent_of_the_mean_size": 0.1, "mean_absolute_difference_in_changes_between_members_as_percent_of_their_mean_size": 7.3}, "PBEsol against r²SCAN": {"on_each_member's_sign": {"agree": 2, "disagree": 0}, "on_each_pair's_order": {"agree": 1, "disagree": 0}, "mean_difference": -0.065, "mean_absolute_difference_as_percent_of_the_mean_size": 0.1, "mean_absolute_difference_in_changes_between_members_as_percent_of_their_mean_size": 8.3}}}, {"quantity": "shift of the named atom's line from the free molecule's, in eV", "methods_and_checks": ["Plane-wave PAW DFT in VASP 6.6.1, as the difference of total energies with and without a core hole, corrected on a surface for the hole's periodic images. Each functional takes the same structure, which r²SCAN+rVV10 in our DFT code relaxed, mostly from a learned potential's proposal. Each element's binding energies are tied to one measured line, so the functionals' agreement on their size shows little, and it's their changes between members that test them. The runs have a frozen core, and on our test molecules r²SCAN's 2p shifts of Al, Si, P and S were on average 6 to 7% larger than all-electron PySCF's, by up to 0.6 eV, and some metals' were off by as large a share or more. A small shift whose initial- and final-state parts nearly cancel can be off by a larger one. A member with unlike atoms of an element gives the sort that its note names. Unless the quantity names an element, that atom can be of another element from one member to the next, as the one that binds comes first. Outside metals each face has its own zero, its vacuum level, so a change of binding energy between faces includes that of their potentials, and spectra wouldn't show it as it stands. Members can differ in their site and coverage, and their own records have the known errors."], "members": [{"member": "AlMe2Cl", "note": "2p3/2 of Al in AlMe2Cl, bonded to 2 C and Cl; counted from free AlMe2Cl's Al bonded to 2 C and Cl; its sort is unchecked against measurements", "r²SCAN": -3.45, "RPBE": -3.43, "PBEsol": -3.35}, {"member": "AlCl3", "note": "2p3/2 of Al in AlCl3, bonded to 3 Cl, and to Al of the surface; counted from free AlCl3's Al bonded to 3 Cl; its sort is unchecked against measurements", "r²SCAN": -4.55, "RPBE": -4.47, "PBEsol": -4.39}], "agreement": {"margin": 0.1, "all methods": {"on_each_member's_sign": {"agree": 2, "disagree": 0}, "on_each_pair's_order": {"agree": 1, "disagree": 0}}, "RPBE against r²SCAN": {"on_each_member's_sign": {"agree": 2, "disagree": 0}, "on_each_pair's_order": {"agree": 1, "disagree": 0}, "mean_difference": 0.05, "mean_absolute_difference_as_percent_of_the_mean_size": 1.3, "mean_absolute_difference_in_changes_between_members_as_percent_of_their_mean_size": 5.5}, "PBEsol against r²SCAN": {"on_each_member's_sign": {"agree": 2, "disagree": 0}, "on_each_pair's_order": {"agree": 1, "disagree": 0}, "mean_difference": 0.13, "mean_absolute_difference_as_percent_of_the_mean_size": 3.3, "mean_absolute_difference_in_changes_between_members_as_percent_of_their_mean_size": 5.5}}}, {"quantity": "Cl 2p3/2 binding energy from the Fermi level, in eV", "methods_and_checks": ["Plane-wave PAW DFT in VASP 6.6.1, as the difference of total energies with and without a core hole, corrected on a surface for the hole's periodic images. Each functional takes the same structure, which r²SCAN+rVV10 in our DFT code relaxed, mostly from a learned potential's proposal. Each element's binding energies are tied to one measured line, so the functionals' agreement on their size shows little, and it's their changes between members that test them. The runs have a frozen core, and on our test molecules r²SCAN's 2p shifts of Al, Si, P and S were on average 6 to 7% larger than all-electron PySCF's, by up to 0.6 eV, and some metals' were off by as large a share or more. A small shift whose initial- and final-state parts nearly cancel can be off by a larger one. A member with unlike atoms of an element gives the sort that its note names. Unless the quantity names an element, that atom can be of another element from one member to the next, as the one that binds comes first. Outside metals each face has its own zero, its vacuum level, so a change of binding energy between faces includes that of their potentials, and spectra wouldn't show it as it stands. Members can differ in their site and coverage, and their own records have the known errors."], "members": [{"member": "AlMe2Cl", "note": "2p3/2 of Cl in AlMe2Cl, bonded to Al, and to Al of the surface; its sort is unchecked against measurements", "r²SCAN": 199.25, "RPBE": 199.23, "PBEsol": 199.27}, {"member": "AlCl3", "note": "2p3/2 of Cl in AlCl3, bonded to Al, and to Al of the surface; its sort is unchecked against measurements", "r²SCAN": 199.23, "RPBE": 199.2, "PBEsol": 199.24}], "agreement": {"margin": 0.1, "all methods": {"on_each_member's_sign": {"agree": 2, "disagree": 0}, "on_each_pair's_order": {"agree": 0, "disagree": 0, "too_close_to_tell": 1}}, "RPBE against r²SCAN": {"on_each_member's_sign": {"agree": 2, "disagree": 0}, "on_each_pair's_order": {"agree": 0, "disagree": 0, "too_close_to_tell": 1}, "mean_difference": -0.025, "mean_absolute_difference_as_percent_of_the_mean_size": 0.0, "mean_absolute_difference_in_changes_between_members_as_percent_of_their_mean_size": null}, "PBEsol against r²SCAN": {"on_each_member's_sign": {"agree": 2, "disagree": 0}, "on_each_pair's_order": {"agree": 0, "disagree": 0, "too_close_to_tell": 1}, "mean_difference": 0.015, "mean_absolute_difference_as_percent_of_the_mean_size": 0.0, "mean_absolute_difference_in_changes_between_members_as_percent_of_their_mean_size": null}}}, {"quantity": "shift from the substrate's own line, of a surface atom that the species has changed, in eV", "methods_and_checks": ["Plane-wave PAW DFT in VASP 6.6.1, as the difference of total energies with and without a core hole, corrected on a surface for the hole's periodic images. Each functional takes the same structure, which r²SCAN+rVV10 in our DFT code relaxed, mostly from a learned potential's proposal. Each element's binding energies are tied to one measured line, so the functionals' agreement on their size shows little, and it's their changes between members that test them. The runs have a frozen core, and on our test molecules r²SCAN's 2p shifts of Al, Si, P and S were on average 6 to 7% larger than all-electron PySCF's, by up to 0.6 eV, and some metals' were off by as large a share or more. A small shift whose initial- and final-state parts nearly cancel can be off by a larger one. A member with unlike atoms of an element gives the sort that its note names. Unless the quantity names an element, that atom can be of another element from one member to the next, as the one that binds comes first. Outside metals each face has its own zero, its vacuum level, so a change of binding energy between faces includes that of their potentials, and spectra wouldn't show it as it stands. Members can differ in their site and coverage, and their own records have the known errors."], "members": [{"member": "AlMe2Cl", "note": "2p3/2 of surface Al bonded to 9 Al, and to Cl of the species; its sort is unchecked against measurements", "r²SCAN": 0.47, "RPBE": 0.49, "PBEsol": 0.48}, {"member": "AlCl3", "note": "2p3/2 of surface Al bonded to 9 Al, and to Cl of the species; its sort is unchecked against measurements", "r²SCAN": 0.39, "RPBE": 0.42, "PBEsol": 0.42}], "agreement": {"margin": 0.1, "all methods": {"on_each_member's_sign": {"agree": 2, "disagree": 0}, "on_each_pair's_order": {"agree": 0, "disagree": 0, "too_close_to_tell": 1}}, "RPBE against r²SCAN": {"on_each_member's_sign": {"agree": 2, "disagree": 0}, "on_each_pair's_order": {"agree": 0, "disagree": 0, "too_close_to_tell": 1}, "mean_difference": 0.025, "mean_absolute_difference_as_percent_of_the_mean_size": 5.8, "mean_absolute_difference_in_changes_between_members_as_percent_of_their_mean_size": null}, "PBEsol against r²SCAN": {"on_each_member's_sign": {"agree": 2, "disagree": 0}, "on_each_pair's_order": {"agree": 0, "disagree": 0, "too_close_to_tell": 1}, "mean_difference": 0.02, "mean_absolute_difference_as_percent_of_the_mean_size": 4.7, "mean_absolute_difference_in_changes_between_members_as_percent_of_their_mean_size": null}}}]}